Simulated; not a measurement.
{"formula": "C5H8IN3", "space_group": "P2_1/c", "property": "refractive index and optical absorption", "method": {"name": "r²SCAN+rVV10 by independent particles, moved to HSE06's gap, without excitons, local fields, phonons or spin–orbit coupling", "program": "dft", "known_error": "In our tests on three crystals of molecules or rare-gas atoms the refractive index was 6 to 9% too high, partly because their relaxed cells are denser than the measured ones."}, "notes": ["Local fields, which are strong in a molecule or a molecular ion, would lower the index most along its bonds, and can halve the birefringence. If p, d or f levels of I form a band edge, spin–orbit coupling mixes them, which can brighten a weak or forbidden transition, though not one that parity forbids, and can shrink the spread between polarisations.", "The onsets rest on HSE06's gap, which is too narrow in such crystals, and leave out excitons, which lower a real edge and so take back much of that error, or reverse it. In our two tests, that gap lay 0.3 and 0.4 eV above the measured edge of absorption.", "The remaining notes are on the crystal's structure and ground state.", "In a crystal of molecules, the gap in r²SCAN+rVV10 was typically 35 to 45% narrower than by G₀W₀ in our tests.", "With spin–orbit coupling a gap in r²SCAN+rVV10 is usually too narrow, so it needn't be nearer the real one than the gap without."], "caution": "Some of these results are doubtful; see the notes after them.", "structure": {"cell": {"a": 6.882, "b": 13.16, "c": 10.755, "beta": 129.46}, "sites": [["C", "4e", 0.0536, 0.1154, 0.3094], ["C", "4e", 0.0729, 0.5975, 0.1325], ["C", "4e", 0.1023, 0.2461, 0.5195], ["C", "4e", 0.1719, 0.648, 0.96], ["C", "4e", 0.2205, 0.2365, 0.9517], ["H", "4e", 0.037, 0.0619, 0.2262], ["H", "4e", 0.0339, 0.6247, 0.8345], ["H", "4e", 0.1297, 0.206, 0.1111], ["H", "4e", 0.2, 0.5345, 0.1681], ["H", "4e", 0.2602, 0.7189, 0.9674], ["H", "4e", 0.3136, 0.5892, 0.0298], ["H", "4e", 0.3522, 0.0949, 0.0515], ["H", "4e", 0.4329, 0.1379, 0.9359], ["N", "4e", 0.0432, 0.6649, 0.0266], ["N", "4e", 0.1968, 0.1971, 0.3484], ["N", "4e", 0.358, 0.1523, 0.9908], ["I", "4e", 0.3651, 0.5794, 0.697]], "relaxed_in": "r²SCAN+rVV10", "starting_structure": "a measured one from the Crystallography Open Database"}, "values": {"refractive_index_at_long_wavelengths": 1.88, "electronic_permittivity": 3.53, "refractive_index_at_589_nm": 2.0, "refractive_index_at_589_nm_by_polarisation": {"at 54° from c": 1.88, "at 14° from a": 1.96, "along b": 2.14}, "birefringence_at_long_wavelengths": 0.199, "birefringence_at_589_nm": 0.258, "abbe_number": 6.8, "onset_of_direct_absorption_at_1_per_μm_eV": 2.81, "onset_above_band_gap_eV": 0.05, "onset_of_direct_absorption_at_10_per_μm_eV": 2.97, "direct_absorption_at_589_nm_per_μm": 0, "efficiency_of_an_ideal_solar_cell_0.5_μm_thick_by_direct_absorption_percent": 7.1}, "ground_state": {"method": "r²SCAN+rVV10", "program": "dft", "energy_above_hull_meV_per_atom": 190, "magnetic_order": "none"}, "notes_on_the_results": {"notes": ["Every transition is moved up by 0.69 eV, which makes the least direct gap 2.76 eV, as in HSE06. That is also its band gap.", "The transition across r²SCAN+rVV10's least direct gap, at Γ, is weak: its Kane energy 2|p|²/m is 0.08 eV, as a mean over polarisations. The first transition at that point whose mean Kane energy is 1 eV or more lies 1.94 eV higher.", "Some polarisation reaches 1 per μm at 2.76 eV, and at 2.97 eV all of them do, a spread of 0.21 eV. The first polarisation lies at 60° from c and the last at 11° from a, 81° apart.", "Up to 10 eV, the mean ε₂, smoothed by 0.1 eV, has peaks of 3.1 at 3.3 eV, 2.0 at 5.2 eV, 1.6 at 6.2 eV and 4.2 at 7.8 eV.", "Sunlight (AM1.5G) offers 3.4 mA/cm² above the band gap of 2.76 eV, of which a film 500 nm thick on a mirror, with no reflection at its front, absorbs 3.1. With only the radiative loss of a perfect absorber with that gap, a film's efficiency would be 7.1%.", "Spin–orbit coupling, which is left out, narrows the least direct gap by 0.16 eV, and may move the onsets by as much. The Abbe number would be lower, with the edge so near to blue light."]}, "run_times": {"this_property": ["HSE06 single point with band energies (68 atoms, 12 k-points, bands at 7 k-points): 50 s on 32 vCPUs (Intel Xeon).", "r²SCAN+rVV10 single point with independent-particle optics (68 atoms, 24 k-points, 295 bands, k·p interpolation between the k-points): 89 s on 16 vCPUs (Intel Xeon).", "r²SCAN+rVV10 single point with independent-particle optics (68 atoms, 24 k-points, 1 k-point for the optics, 90 empty bands): 35 s on 16 vCPUs (Intel Xeon).", "Together these used 60 vCPU-minutes."]}}